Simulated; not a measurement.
{"formula": "La3Ir4Sn4", "space_group": "I-43m", "property": "Mössbauer parameters", "of": {"nucleus": "119Sn"}, "method": {"name": "r²SCAN", "program": "dft", "known_error": "In our tests its isomer shifts missed 27 measured ones by 0.12 mm/s on average, and its splittings were typically a quarter off, and too large for tin(II)."}, "notes": ["The parameters are for atoms at rest. Velocities are for the γ ray of 23.87 keV. The splitting has the sign of eQVzz, for the excited level's tabulated quadrupole moment Q of −132 mb (Stone, IAEA, INDC(NDS)-0833, 2021).", "The hyperfine field rests on the calculated magnetic order, leaves out its orbital and dipolar parts, and isn't given as a value. At Sb in Pd₂MnSb it was 15% too large (Phys. Rev. C 13, OSTI 7362589).", "The isomer shift is against CaSnO₃ or SnO₂, from the density at the nucleus by a straight line that is fitted to the measured shifts of 27 sites. How well it ranks similar crystals hasn't been tested.", "Spin–orbit coupling is left out, which can move the gradients at and beside Ir and Sn. In our tests it moved some heavy elements' by next to nothing, and Bi's in Bi₂Se₃ by over half.", "The gradients are those of the magnetic state, whose order, uneven filling of the orbitals or slight distortion can give a site a gradient or an asymmetry that the structure's symmetry forbids."], "caution": "The crystal's structure or ground state is in some doubt; see the notes after the results.", "values": {"sites": {"Sn": {"isomer_shift_mm_per_s": 1.66, "quadrupole_splitting_mm_per_s": 1.81, "Vzz_1e21_V_per_m2": -21.8, "asymmetry": 0, "Vzz_axis": "along ⟨111⟩ (towards a neighbouring Ir)", "contact_hyperfine_field_T": null}}}, "structure": {"cell": {"a": 8.071}, "sites": [["La", "6b", 0, 0.5, 0.5], ["Ir", "8c", 0.1235, 0.1235, 0.1235], ["Sn", "8c", 0.305, 0.305, 0.305]], "relaxed_in": "r²SCAN", "starting_structure": "a guess, made by putting other elements into a structure that a learned potential had relaxed, and scaling its cell"}, "ground_state": {"method": "r²SCAN", "program": "dft", "energy_above_hull_meV_per_atom": 137, "magnetic_order": "ferromagnetic", "kind_of_order_is_decided_in_this_method": false}, "notes_on_the_results": {"notes": ["At Sn the calculation gives a contact hyperfine field of zero.", "By Löwdin's projections, Sn's valence shell holds 1.38 s and 2.87 p electrons, of which the p orbital along the axis of Vzz holds 1.06 electrons, and the two across it 0.90 each on average. These counts move charge from anions to cations, so they compare only between sites with like neighbours, and to about 0.03 electron. In our tests an imbalance of under 0.2 electron followed the gradient poorly. In a few test crystals an s electron was worth about +3.6 mm/s of shift, and a p electron −0.4.", "The remaining notes are on the crystal's structure and ground state.", "DFT often gives a metal weak moments that the real one lacks, so this one's may not be real.", "Spin–orbit coupling takes the ground state's density of states at the Fermi level from 0.16 to 0.22 per eV per atom."]}, "run_times": {"this_property": ["r²SCAN single point with electric field gradients (11 atoms, 9×9×9 k-mesh, spin-polarised): 30 s on 16 vCPUs (AMD EPYC).", "r²SCAN single point with electric field gradients (11 atoms, 7×7×7 k-mesh, spin-polarised): 60 s on 4 vCPUs (AMD EPYC).", "r²SCAN single point (11 atoms, 7×7×7 k-mesh, spin-polarised): 73 s on 4 vCPUs (AMD EPYC).", "Together these used 17 vCPU-minutes."]}}